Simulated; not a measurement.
{"formula": "Ta4GeC2P", "space_group": "P-6m2", "property": "Bader charges", "method": {"name": "r²SCAN, with Bader's analysis of the density", "program": "our DFT code", "known_error": "In our tests on over 100 crystals, our DFT code's and VASP's mean charges of an element differed by 0.01 e in the median, and by about 0.3 e at most, in perchlorates, where our DFT code's match a calculation with all the electrons."}, "notes": ["Sites are numbered by element in the order of the structure's list, and are given only where an element's atoms differ by 0.05 e or more.", "A Bader charge is not an oxidation state: in a salt it's usually smaller, and in an alloy it also counts how the atoms share the space.", "Our own script averages the atoms' charges, and gives any maximum of the density on a bond between two like atoms of a non-metal or metalloid to those atoms.", "Electrons between the atoms, as in an electride, count as an atom's unless the density has a maximum there.", "The values leave out spin–orbit coupling."], "values": {"mean_charges_e": {"Ta": 1.6, "Ge": -1.03, "C": -2.0, "P": -1.38}, "charges_of_unlike_sites_e": {"Ta1": 1.67, "Ta2": 1.53}, "mean_basin_volumes_Å3": {"Ta": 12.4, "Ge": 19.3, "C": 11.6, "P": 18.2}}, "structure": {"cell": {"a": 3.286, "c": 11.808}, "sites": [["Ta", "2g", 0, 0, 0.3545], ["Ta", "2h", "1/3", "2/3", 0.1605], ["Ge", "1a", 0, 0, 0], ["C", "2i", "2/3", "1/3", 0.2553], ["P", "1d", "1/3", "2/3", 0.5]], "relaxed_in": "r²SCAN", "starting_structure": "a calculated one from the Open Quantum Materials Database"}, "ground_state": {"method": "r²SCAN", "program": "our DFT code", "energy_above_hull_meV_per_atom": 14, "magnetic_order": "none"}, "run_times": {"this_property": ["Our DFT code, r²SCAN single point with Bader charges (8 atoms, 1,125 k-points): 26 s on 4 vCPUs (AMD EPYC)."]}}